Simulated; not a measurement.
{"formula": "Ca3Au3In", "space_group": "Pnma", "property": "surface energy and work function", "of": {"face": "(1 0 0)", "terminations": ["Ca, with In at 0.86 Å beneath it as cut", "Ca, with Ca at 1.28 Å and Au at 1.42 Å beneath it as cut"]}, "method": {"name": "r²SCAN on a slab", "program": "dft", "known_error": "In our r²SCAN tests, work functions were 0.2 eV too low on average and up to 0.7 (37 faces of 16 crystals), and five elements' mean surface energies within 21% of measurement; compounds' are untested."}, "notes": ["The surface stress is rough: in our test on one face of a metal, it went from 0.8 to 1.9 N/m with the mesh and the thickness.", "The cut breaks 14.6 Ca–Au (3.11 to 3.24 Å), 12.2 Ca–Ca (3.75 to 3.86 Å), 12.2 Ca–In (3.38 to 3.56 Å) and 2.4 Au–In (2.82 Å) bonds per nm², for the two new faces together.", "The slab's two sides differ, so its energy and stress are their means, and any pair of numbers is in the order of the terminations.", "The slab is bare and stoichiometric. A learned potential (PET-OMat) chose its cut and starting positions, from which r²SCAN relaxed it, with its middle held. A reconstruction may have been missed, and no other thickness was tried.", "The values leave out spin–orbit coupling."], "values": {"mean_surface_energy_J_per_m2": 0.83, "work_function_eV": [2.81, 2.61], "mean_tensile_surface_stress_averaged_over_directions_N_per_m": 0.8, "outer_atoms_move_out_from_slab_middle_A": [{"Ca": -0.24}, {"Ca": -0.21}]}, "structure": {"cell": {"a": 16.658, "b": 4.577, "c": 8.961}, "sites": [["Ca", "4c", 0.0563, 0.25, 0.2495], ["Ca", "4c", 0.1333, 0.25, 0.8686], ["Ca", "4c", 0.3441, 0.25, 0.0245], ["Au", "4c", 0.0298, 0.25, 0.5845], ["Au", "4c", 0.2385, 0.25, 0.3254], ["Au", "4c", 0.452, 0.25, 0.532], ["In", "4c", 0.2923, 0.25, 0.6351]], "relaxed_in": "r²SCAN", "starting_structure": "a calculated one from the Materials Project", "slab": {"atoms": 28, "thickness_A": 16.7, "surface_cell": {"a": 4.58, "b": 8.96, "gamma": 90.0}}}, "ground_state": {"method": "r²SCAN", "program": "dft", "energy_above_hull_meV_per_atom": 0, "magnetic_order": "none"}, "notes_on_the_results": {"notes": ["Another cut of this face gives 0.83 J/m², as the mean of its two sides.", "Another cut of this face gives 0.92 J/m²."]}, "run_times": {"this_property": ["The learned potential PET-OMat, first guess at the structure, which DFT may not use (28 atoms): 8 s on 4 vCPUs (AMD EPYC).", "The learned potential PET-OMat, screening and relaxations of candidate slabs, 4 runs: from 69 s (at most 112 atoms, 1 face) to 5.7 min (at most 112 atoms, 12 faces) on 16 vCPUs (AMD EPYC), summing to 10 min.", "r²SCAN relaxation in a fixed cell, 8 runs (cell with vacuum): from 58 s (28 atoms, 40 k-points, 4 steps) to 3.7 min (56 atoms, 16 k-points, 5 steps) on 16 vCPUs (AMD EPYC), summing to 16 min.", "r²SCAN single point, 11 runs: from 65 s (28 atoms, 84 k-points, cell with vacuum) to 2.5 min (56 atoms, 48 k-points, cell with vacuum) on 16 vCPUs (AMD EPYC), summing to 19 min.", "Together these used 12 vCPU-hours.", "These runs were for 8 cuts of its faces together."]}}